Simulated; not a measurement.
{"formula": "Rb3Y3SnS8", "space_group": "R-3m", "property": "band gap", "method": {"name": "HSE06, without phonons or spin–orbit coupling, but for the values that name the coupling", "program": "dft", "known_error": "In our tests on 150 semiconductors to which it gave 1 to 4 eV, HSE06 missed the measured gap by 0.3 eV on average, and was up to about 1 eV too narrow in ionic ones."}, "notes": ["The change that spin–orbit coupling makes to the gap is from HSE06 made self-consistent with it."], "structure": {"cell": {"a": 7.922, "c": 23.288}, "sites": [["Rb", "9d", 0.5, 0, 0.5], ["Y", "9e", 0.5, 0, 0], ["Sn", "3a", 0, 0, 0], ["S", "6c", 0, 0, 0.2694], ["S", "18h", 0.1583, 0.8417, 0.0623]], "relaxed_in": "r²SCAN+rVV10", "starting_structure": "a calculated one from the Alexandria database"}, "values": {"band_gap_eV": 1.64, "gap_type": "direct", "valence_top_at": "Γ", "conduction_bottom_at": "Γ", "least_direct_gap_eV": 1.64, "band_gap_with_spin_orbit_eV": 1.6, "least_direct_gap_with_spin_orbit_eV": 1.6}, "ground_state": {"method": "r²SCAN+rVV10", "program": "dft", "energy_above_hull_meV_per_atom": 21, "band_gap_eV": 1.04, "band_gap_with_spin_orbit_eV": 1.0, "magnetic_order": "none"}, "run_times": {"this_property": ["HSE06 single point with band energies (15 atoms, 50 k-points, bands at 2 k-points): 55 s on 16 vCPUs (Intel Xeon).", "HSE06 single point (15 atoms, 16 k-points): 18 s on 16 vCPUs (Intel Xeon).", "HSE06+SOC single point (15 atoms, 16 k-points): 2.8 min on 16 vCPUs (Intel Xeon).", "Together these used 63 vCPU-minutes."]}}